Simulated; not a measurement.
{"formula": "CuAl(SO4)2", "space_group": "C2/m", "property": "Seebeck coefficient against doping and temperature", "of": {"carriers": "electrons"}, "method": {"name": "Boltzmann equation at a constant relaxation time, on r²SCAN's bands with spin–orbit coupling", "program": "Our DFT code and BoltzTraP2 26.3.1", "known_error": "In our only tests with gaps over 1 eV in r²SCAN, on three oxides and TiCoSb, whose gaps reach 2.2 eV, it fell short of all 14 measured coefficients, typically by a third."}, "notes": ["BoltzTraP2 interpolated the bands from 152 k-points that symmetry leaves distinct, and misses further points near the edges by about 1 meV.", "Each mass is that of one parabolic band with as many electrons and the same conductivity or Seebeck coefficient.", "The values without an axis are for grains of all orientations side by side. In so low a symmetry the axes are the conductivity's principal ones, which are found anew at each doping and temperature.", "While one sign of carrier conducts, the coefficient depends on how the relaxation time changes with energy, and not on its length. The second set of values has scattering in proportion to the density of states, which in doped crystals missed measurements by more, nearly always falling short, and sometimes had the wrong sign.", "The highest power factor is sought among the dopings of 10¹⁷ to 10²¹ per cm³ that give the coefficient the carriers' own sign, and leave the Fermi level within 0.5 eV of the gap.", "Doping only moves the Fermi level in the static crystal's bands, which is crude at 10²¹ per cm³. Phonon drag and polarons are left out, and whether the crystal can be so doped or so heated isn't calculated.", "The remaining notes are on the crystal's structure and ground state.", "r²SCAN binds monovalent Cu in oxides too weakly against divalent Cu and the metal, by about 0.1 eV for each Cu atom in our test against measurement. So it makes Cu₂O unstable against CuO and Cu, though the real one is stable.", "r²SCAN puts Cu's and Ag's filled d levels too high, so such a compound's gap is typically 0.8 to 1.5 eV too narrow, and can close."], "structure": {"cell": {"a": 8.053, "b": 5.039, "c": 7.517, "beta": 100.28}, "sites": [["Cu", "2a", 0, 0, 0], ["Al", "2c", 0, 0, 0.5], ["S", "4i", 0.3196, 0, 0.2966], ["O", "4i", 0.2119, 0, 0.4353], ["O", "4i", 0.2252, 0, 0.1123], ["O", "8j", 0.0706, 0.262, 0.6786]], "relaxed_in": "r²SCAN", "starting_structure": "a calculated one, made by putting other elements into a structure from the Materials Project or the Crystallography Open Database and relaxing it with the learned potential PET-OMat"}, "values": {"net_doping_per_cm3": [1e+18, 1e+19, 1e+20, 1e+21], "seebeck_coefficient_microvolt_per_K": {"300 K": [-438, -245, -87, -19], "600 K": [-528, -332, -150, -38], "900 K": [-581, -384, -195, -55]}, "seebeck_coefficient_with_scattering_by_density_of_states_microvolt_per_K": {"300 K": [-388, -199, -58, -4], "600 K": [-478, -283, -109, -7], "900 K": [-529, -332, -147, -14]}, "seebeck_coefficient_by_axis_microvolt_per_K": {"best conducting": {"300 K": [-438, -245, -87, -19], "600 K": [-528, -332, -150, -38], "900 K": [-581, -384, -195, -56]}, "second": {"300 K": [-437, -244, -86, -21], "600 K": [-528, -331, -150, -43], "900 K": [-582, -385, -196, -65]}, "third": {"300 K": [-438, -245, -87, -18], "600 K": [-529, -332, -151, -33], "900 K": [-582, -384, -195, -45]}}, "conductivity_over_relaxation_time_1e18_per_ohm_m_s": {"300 K": [0.043, 0.43, 4.1, 32], "600 K": [0.041, 0.41, 4.0, 31], "900 K": [0.04, 0.4, 3.9, 30]}, "conductivity_over_relaxation_time_by_axis_1e18_per_ohm_m_s": {"best conducting": {"300 K": [0.052, 0.52, 5.0, 39], "600 K": [0.05, 0.5, 4.9, 38], "900 K": [0.048, 0.48, 4.7, 36]}, "second": {"300 K": [0.04, 0.39, 3.8, 30], "600 K": [0.038, 0.38, 3.7, 29], "900 K": [0.036, 0.36, 3.5, 29]}, "third": {"300 K": [0.037, 0.37, 3.6, 28], "600 K": [0.036, 0.36, 3.5, 27], "900 K": [0.035, 0.35, 3.4, 25]}}, "fermi_level_above_the_conduction_band_bottom_eV": {"300 K": [-0.07, 0.0, 0.11, 0.49], "600 K": [-0.19, -0.06, 0.09, 0.48], "900 K": [-0.33, -0.15, 0.06, 0.47]}, "conductivity_mass_in_electron_masses": {"300 K": [0.66, 0.66, 0.68, 0.88], "600 K": [0.68, 0.68, 0.7, 0.9], "900 K": [0.71, 0.71, 0.73, 0.93]}, "seebeck_mass_in_electron_masses": {"300 K": [0.65, 0.65, 0.66, 0.65], "600 K": [0.66, 0.66, 0.66, 0.63], "900 K": [0.66, 0.66, 0.66, 0.63]}, "highest_power_factor_over_relaxation_time_1e10_W_per_m_K2_s": {"300 K": 3.4, "600 K": 9.1, "900 K": 16}, "doping_at_that_power_factor_per_cm3": {"300 K": 5e+19, "600 K": 1e+20, "900 K": 2e+20}, "seebeck_coefficient_at_that_power_factor_microvolt_per_K": {"300 K": -131, "600 K": -135, "900 K": -143}, "gap_of_these_bands_eV": 3.22}, "ground_state": {"method": "r²SCAN", "program": "our DFT code", "energy_above_hull_meV_per_atom": 44, "magnetic_order": "none"}, "repeats": [{"of": "Boltzmann transport at a constant relaxation time", "report": ["It rests on VASP's bands in r²SCAN, with spin–orbit coupling. Only the bands were repeated. Any amount by which they were moved apart is set by the first code's gaps, and is unchecked. The interpolation, the sums and what is assumed of the scattering are the same for both codes.", "The bands then have a gap of 3.22 eV.", "At the same dopings, the Seebeck coefficients in μV/K are −438, −245, −87 and −20 at 300 K; −528, −332, −151 and −38 at 600 K; −582, −384, −196 and −56 at 900 K.", "The doped conductivities over the relaxation time, in 10¹⁸/(Ω m s), are 0.043, 0.43, 4.1 and 32 at 300 K; 0.041, 0.41, 4.0 and 31 at 600 K; 0.04, 0.39, 3.8 and 30 at 900 K."], "run_times": {"this_calculation": ["BoltzTraP2, band interpolation and Boltzmann transport (12 atoms, 6 bands, 152 irreducible k-points): 7 s on 4 vCPUs (AMD EPYC).", "BoltzTraP2, band interpolation and search for valleys (12 atoms, 6 bands, 152 irreducible k-points): 4 s on 4 vCPUs (AMD EPYC)."]}}], "notes_on_the_results": {"notes": ["The bands have a gap of 3.22 eV, against a gap of 3.25 eV without spin–orbit coupling.", "Within 0.3 eV of their bottom, the conduction bands have minima at Γ (one valley)."]}, "run_times": {"this_property": ["Our DFT code, r²SCAN+SOC single point with band energies, 3 runs (12 atoms, 64 k-points): from 11 s (bands at 26 k-points) to 22 s (bands at 78 k-points) on 16 vCPUs (Intel Xeon), summing to 51 s.", "BoltzTraP2, band interpolation and Boltzmann transport (12 atoms, 6 bands, 152 irreducible k-points): 5 s on 4 vCPUs (AMD EPYC).", "BoltzTraP2, band interpolation and search for valleys (12 atoms, 6 bands, 152 irreducible k-points): 3 s on 4 vCPUs (AMD EPYC).", "Together these used 14 vCPU-minutes."]}}